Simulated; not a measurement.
{"formula": "Ag3IrBr2F6", "space_group": "C2/m", "property": "altermagnetism and spin splitting", "method": {"name": "r²SCAN", "program": "dft", "known_error": "Its classing of a given order agreed with a second analysis for all 137 antiferromagnets in our tests, so it is as sure as the calculated order and structure."}, "notes": ["The values leave out spin–orbit coupling.", "The remaining notes are on the crystal's structure and ground state.", "The magnetic orders were compared without spin–orbit coupling, which is strong on Ir, and can change which is lowest.", "r²SCAN can choose the wrong magnetic order, or give one to a crystal that really has none."], "caution": "The crystal's structure or ground state is in some doubt; see the notes after the results.", "structure": {"cell": {"a": 13.439, "b": 6.741, "c": 4.721, "beta": 88.87}, "sites": [["Ag", "2a", 0, 0, 0], ["Ag", "4f", 0.25, 0.25, 0.5], ["Ir", "2d", 0, 0.5, 0.5], ["Br", "4i", 0.1883, 0, 0.1323], ["F", "4i", 0.3862, 0, 0.739], ["F", "8j", 0.0653, 0.2925, 0.7076]], "relaxed_in": "r²SCAN", "starting_structure": "a calculated one from the Alexandria database"}, "values": {"is_altermagnet": false, "largest_spin_moment_within_a_sphere_μB": 0.71}, "ground_state": {"method": "r²SCAN", "program": "dft", "energy_above_hull_meV_per_atom": 0, "magnetic_order": "antiferromagnetic"}, "notes_on_the_results": {"notes": ["In the calculated order, spins are parallel out to 6.74 Å, and opposed in all of the Ir–Ir pairs at 7.52 Å and in none at 8.23 Å. The real crystal's pattern can be another.", "It isn't an altermagnet, since a translation takes one spin's atoms to the other's, which makes the two spins' bands the same at every k-point. None of the orders that were searched is one.", "The remaining notes are on the crystal's structure and ground state.", "Without a U, the gap in r²SCAN of a compound with moments on an open d shell can be several times too narrow."]}}